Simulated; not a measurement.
{"material": "amorphous SiO₂/largely crystalline HfO₂ with an oxide layer of 75% Ba and 25% Dy", "family": "dipole layers between amorphous silica and largely crystalline hafnia", "design": {"dopant": "Ba", "codopant": "Dy", "share": 25}, "added_cations_1e14_per_cm2": {"Ba": 5.44, "Dy": 1.81}, "method": "Learned potentials made this structure. NEP89 quenched the two films, and PET-MAD relaxed them, and then, with every mass set to 25 u, melted the middle of the stack at 5000 K, held it at 3200 K for 4.5 ps, cooled it to 1400 K in 9 ps and then to 100 K, and relaxed it. r²SCAN in our DFT code at 500 eV (PAW, Γ point, dipole correction) then relaxed it for up to 12 steps, towards 0.12 eV/Å. Atoms tagged 0 stayed where the potentials put them, and those tagged 2 moved as one body. The undoped stacks' and crystalline oxides' values were calculated beforehand in our DFT code, with the same PAW files. A threshold shift is the vacuum step of a blank, which is the same stack with a layer of HfO₂, less this stack's. The learned potential is poor for open 4f shells, so it melted Y in place of Dy, and only the DFT relaxation tells the two apart. There Dy is trivalent, with its 4f electrons held in the core, so their levels are left out of the gap.", "check_against_measurements": "This method missed its check: for six elements, differences between mean shifts were 0.32 V off, where 0.25 was allowed and predicting no change gives 0.44. That supports a large change's direction, and not its size. The other quantities are unchecked. No measured shift was compared for Ba. Measured with Dy alone, in other stacks: about −0.25 V from a 1 nm cap, of which an unknown share reached the interface (Van Elshocht et al., Journal of Vacuum Science and Technology B 27, 209, 2009).", "limits": "There is no silicon channel, gate metal or fixed charge, and the layer was put at the interface by hand. The potentials have no explicit long-range electrostatics. PET-MAD's energies favour large dipoles more than r²SCAN's do, so it probably exaggerates differences between layers. The slab's free faces can set its gap. The melt's height is fixed by an assumed volume for each oxide, which the added thickness mostly repeats.", "note": "This is one small glass. Its step scatters from glass to glass by 0.6 to 1.2 V, depending on the layer, so only the mean of many is a prediction. A state's shares are as our DFT code divides it among the atoms, and another division would give other shares.", "caution": "Some of these results are doubtful; see the notes after them.", "zero_of_the_shifts": "The blank only adds HfO₂ to HfO₂, which should shift nothing, yet its vacuum step lies 0.26 ± 0.05 V from that of the stack with no layer, for an unknown cause. So the zero of these shifts is unsure by about that much, and those from the blank were mostly more negative than the measured ones.", "threshold_shift_of_all_cells_V": {"mean": -1.202, "standard_error": 0.08, "cells": 128, "mean_from_the_stack_with_no_layer": -0.937}, "r2SCAN": {"vacuum_step_hafnia_less_silica_eV": 0.906, "slab_gap_eV": 3.492, "highest_filled_state_shares": {"Si": 0.0, "O": 0.95, "Hf": 0.05, "Dy": 0.0, "Ba": 0.0}, "lowest_empty_state_shares": {"Si": 0.03, "O": 0.51, "Hf": 0.05, "Dy": 0.1, "Ba": 0.31}, "threshold_shift_V": -1.302, "largest_force_left_eV_per_angstrom": 0.067, "dopants": {"Ba": {"effective_coordination_number": 4.74, "oxygen_bond_angstrom": 2.629, "share_of_its_oxygens_on_Si": 0.46, "share_of_its_oxygens_on_Hf": 0.54}, "Dy": {"effective_coordination_number": 4.98, "oxygen_bond_angstrom": 2.217, "share_of_its_oxygens_on_Si": 0.3, "share_of_its_oxygens_on_Hf": 0.7}}, "Si_O_Si_bridges": 44, "oxygens_on_one_Si": 8, "O_O_bonds": 0}, "structure_from_the_learned_potentials": {"cell_angstrom": [10.5, 10.5, 31.0], "elements": "Si O O Si Si Si Si O O Si Si O Si O O O O O O Si O O Si O O O O Si O Si O Si O O O O O O Si O O O Si O Si O Si Si O Si O Si Si O O Si O O O O O O O Si O Si O O O O O O O O O O Hf O O O O O O Hf Hf O Hf Hf Hf Hf O Hf O O Hf Hf Hf O O O O O O Hf Hf O O O O O O O Hf O O Hf O O O O O Hf O Hf O O O O O O O Hf O Hf O Hf Hf O O O Hf O Hf Hf O O O Dy O O Ba Ba Ba O O Ba Ba O Dy Ba O", "tags": "11100111110010101000110110011010100010101011100001110010100110110111010111121121121111111211121121112122112111212211122121112212122112112111221111111111111111111", "positions_angstrom": [[2.463, 1.498, 13.872], [4.508, 5.173, 10.639], [4.727, 8.3, 14.893], [3.596, 3.694, 6.843], [5.059, 10.08, 8.663], [6.722, 5.004, 13.374], [3.965, 8.365, 13.492], [1.749, 0.386, 12.947], [1.517, 2.798, 13.605], [1.097, 9.433, 13.34], [6.963, 6.134, 8.431], [6.933, 4.547, 8.721], [9.616, 9.447, 11.258], [4.485, 0.013, 5.453], [5.921, 5.494, 14.724], [4.47, 0.942, 7.967], [4.02, 1.905, 13.56], [0.477, 1.61, 8.11], [4.698, 9.013, 7.515], [1.615, 8.083, 7.302], [4.116, 7.184, 12.341], [10.287, 5.848, 9.57], [4.222, 6.594, 6.796], [0.575, 4.37, 11.77], [6.949, 6.329, 12.362], [10.227, 4.294, 7.452], [6.672, 10.283, 8.83], [5.33, 10.044, 11.577], [2.89, 5.032, 12.921], [5.058, 1.201, 6.45], [8.176, 4.555, 13.887], [3.952, 9.093, 6.052], [9.933, 10.313, 9.914], [4.401, 7.62, 5.515], [2.312, 8.982, 6.093], [0.42, 6.954, 7.23], [2.344, 8.43, 13.746], [8.428, 6.353, 7.728], [4.504, 3.679, 9.94], [5.656, 6.439, 7.538], [0.505, 8.896, 11.926], [4.059, 3.789, 8.391], [4.945, 2.409, 12.283], [3.781, 2.792, 11.156], [7.411, 3.342, 9.678], [4.502, 2.638, 5.999], [7.608, 0.792, 7.931], [0.862, 3.185, 7.927], [8.03, 2.126, 8.802], [7.223, 7.491, 11.232], [0.089, 9.406, 14.574], [0.95, 5.027, 10.318], [9.959, 5.845, 7.969], [2.048, 3.235, 6.827], [8.864, 10.406, 12.292], [10.395, 0.1, 8.364], [6.779, 7.03, 9.769], [1.39, 3.783, 9.354], [3.802, 5.15, 6.195], [4.538, 9.87, 10.168], [5.845, 1.056, 11.93], [8.996, 0.065, 7.502], [0.619, 5.032, 14.344], [3.443, 5.904, 11.623], [0.916, 9.347, 8.103], [1.431, 4.348, 13.161], [5.898, 2.872, 10.105], [6.438, 8.859, 11.729], [6.688, 1.162, 6.615], [4.296, 9.768, 12.772], [2.917, 7.122, 7.711], [8.753, 8.03, 11.154], [4.815, 8.044, 19.691], [1.988, 6.715, 19.028], [9.64, 7.898, 18.726], [6.817, 0.266, 25.547], [8.05, 1.875, 16.729], [4.727, 0.742, 19.053], [8.747, 6.043, 23.907], [7.179, 6.461, 19.708], [8.872, 4.867, 17.934], [10.011, 4.002, 23.166], [6.508, 1.439, 20.725], [8.159, 4.377, 19.774], [2.642, 1.063, 19.672], [4.046, 6.077, 17.112], [0.025, 6.089, 18.513], [5.468, 6.46, 20.949], [0.271, 2.425, 22.069], [5.345, 5.843, 24.417], [9.161, 7.564, 21.793], [5.669, 2.354, 22.642], [1.459, 3.624, 20.949], [3.658, 9.434, 24.375], [5.618, 10.029, 20.69], [10.419, 5.958, 22.53], [7.684, 7.621, 23.201], [1.333, 4.65, 17.707], [6.282, 2.755, 16.099], [9.782, 5.448, 20.424], [6.729, 4.844, 25.391], [9.1, 0.754, 18.022], [0.449, 7.544, 23.671], [5.577, 9.885, 24.357], [2.733, 8.159, 20.288], [6.617, 8.374, 21.542], [7.491, 2.709, 23.457], [6.358, 6.068, 22.678], [6.393, 4.096, 20.765], [2.469, 9.647, 19.012], [2.069, 2.506, 23.292], [10.348, 6.675, 16.542], [2.821, 0.578, 23.119], [6.143, 7.913, 24.527], [3.87, 5.229, 20.512], [8.312, 8.245, 20.088], [3.758, 10.186, 21.458], [6.462, 0.298, 22.74], [4.703, 4.13, 23.394], [3.817, 7.452, 22.064], [3.591, 6.574, 24.919], [2.916, 4.075, 22.21], [1.456, 0.869, 21.328], [8.359, 1.016, 19.814], [8.626, 9.3, 23.818], [9.97, 0.834, 23.262], [9.676, 2.758, 15.909], [8.982, 2.43, 25.496], [7.12, 9.693, 19.255], [1.918, 5.669, 22.884], [4.538, 1.32, 23.943], [5.084, 4.338, 16.188], [7.384, 0.25, 15.846], [8.259, 0.959, 24.378], [4.132, 2.465, 21.252], [10.312, 9.33, 22.555], [8.383, 4.085, 24.592], [9.198, 2.674, 20.631], [1.102, 8.191, 21.304], [9.25, 10.009, 20.817], [2.541, 7.702, 23.675], [1.536, 9.633, 23.423], [5.343, 2.759, 19.483], [3.184, 4.974, 18.601], [5.874, 3.677, 12.782], [5.354, 4.388, 18.213], [7.368, 2.6, 18.622], [1.443, 2.712, 16.686], [8.343, 3.715, 10.872], [2.347, 1.039, 15.408], [9.25, 2.385, 12.631], [8.064, 9.044, 14.197], [5.957, 7.614, 17.46], [2.132, 6.095, 10.68], [1.304, 1.361, 18.264], [4.782, 0.577, 16.174], [2.182, 6.597, 15.577], [3.319, 3.682, 15.911], [9.364, 4.94, 15.671], [0.451, 9.647, 17.28], [3.354, 2.922, 18.754]]}, "structure_after_r2SCAN": {"cell_angstrom": [10.5, 10.5, 31.0], "elements": "Si O O Si Si Si Si O O Si Si O Si O O O O O O Si O O Si O O O O Si O Si O Si O O O O O O Si O O O Si O Si O Si Si O Si O Si Si O O Si O O O O O O O Si O Si O O O O O O O O O O Hf O O O O O O Hf Hf O Hf Hf Hf Hf O Hf O O Hf Hf Hf O O O O O O Hf Hf O O O O O O O Hf O O Hf O O O O O Hf O Hf O O O O O O O Hf O Hf O Hf Hf O O O Hf O Hf Hf O O O Dy O O Ba Ba Ba O O Ba Ba O Dy Ba O", "tags": "11100111110010101000110110011010100010101011100001110010100110110111010111121121121111111211121121112122112111212211122121112212122112112111221111111111111111111", "positions_angstrom": [[2.342, 1.355, 13.77], [4.514, 5.085, 10.648], [4.579, 8.21, 14.914], [3.596, 3.694, 6.843], [5.059, 10.08, 8.663], [6.65, 4.929, 13.334], [3.922, 8.234, 13.463], [1.672, 0.212, 12.85], [1.431, 2.655, 13.413], [1.056, 9.243, 13.237], [6.963, 6.134, 8.431], [6.933, 4.547, 8.721], [9.579, 9.37, 11.215], [4.485, 0.013, 5.453], [5.817, 5.447, 14.638], [4.47, 0.942, 7.967], [3.907, 1.776, 13.486], [0.477, 1.61, 8.11], [4.698, 9.013, 7.515], [1.615, 8.083, 7.302], [4.178, 7.062, 12.33], [10.291, 5.853, 9.561], [4.222, 6.594, 6.796], [0.519, 4.393, 11.764], [6.933, 6.253, 12.323], [10.227, 4.294, 7.452], [6.672, 10.283, 8.83], [5.298, 9.966, 11.586], [2.862, 4.918, 12.892], [5.058, 1.201, 6.45], [8.091, 4.453, 13.846], [3.952, 9.093, 6.052], [9.908, 10.296, 9.903], [4.401, 7.62, 5.515], [2.312, 8.982, 6.093], [0.42, 6.954, 7.23], [2.296, 8.22, 13.574], [8.428, 6.353, 7.728], [4.504, 3.612, 9.928], [5.656, 6.439, 7.538], [0.46, 8.744, 11.814], [4.059, 3.789, 8.391], [4.869, 2.319, 12.265], [3.757, 2.694, 11.089], [7.398, 3.333, 9.677], [4.502, 2.638, 5.999], [7.608, 0.792, 7.931], [0.862, 3.185, 7.927], [8.03, 2.126, 8.802], [7.184, 7.43, 11.214], [0.088, 9.113, 14.501], [0.939, 5.024, 10.326], [9.959, 5.845, 7.969], [2.048, 3.235, 6.827], [8.863, 10.287, 12.308], [10.395, 0.1, 8.364], [6.71, 7.021, 9.749], [1.39, 3.783, 9.354], [3.802, 5.15, 6.195], [4.527, 9.821, 10.156], [5.795, 0.984, 11.918], [8.996, 0.065, 7.502], [0.616, 4.861, 14.378], [3.443, 5.81, 11.626], [0.916, 9.347, 8.103], [1.394, 4.249, 13.138], [5.895, 2.808, 10.046], [6.415, 8.794, 11.731], [6.688, 1.162, 6.615], [4.265, 9.653, 12.77], [2.917, 7.122, 7.711], [8.702, 7.973, 11.073], [4.534, 7.798, 19.588], [1.752, 6.47, 18.919], [9.412, 7.654, 18.692], [6.522, -0.015, 25.437], [7.924, 1.718, 16.629], [4.451, 0.511, 18.937], [8.452, 5.762, 23.797], [6.914, 6.203, 19.572], [8.703, 4.542, 17.838], [9.716, 3.721, 23.056], [6.211, 1.19, 20.63], [7.904, 4.098, 19.658], [2.379, 0.824, 19.589], [3.844, 5.891, 16.973], [-0.216, 5.854, 18.464], [5.2, 6.183, 20.82], [-0.027, 2.148, 21.976], [5.05, 5.562, 24.306], [8.871, 7.289, 21.689], [5.372, 2.091, 22.547], [1.16, 3.343, 20.844], [3.363, 9.153, 24.265], [5.337, 9.763, 20.599], [10.127, 5.681, 22.441], [7.389, 7.34, 23.091], [1.109, 4.49, 17.499], [6.265, 2.724, 15.926], [9.512, 5.188, 20.324], [6.434, 4.563, 25.281], [8.853, 0.522, 17.94], [0.154, 7.262, 23.561], [5.282, 9.604, 24.246], [2.467, 7.926, 20.215], [6.336, 8.102, 21.429], [7.196, 2.428, 23.347], [6.053, 5.795, 22.556], [6.127, 3.833, 20.648], [2.184, 9.399, 18.921], [1.774, 2.225, 23.182], [10.045, 6.527, 16.492], [2.526, 0.296, 23.009], [5.848, 7.632, 24.417], [3.608, 4.937, 20.376], [8.025, 7.977, 19.996], [3.459, 9.89, 21.324], [6.168, 0.017, 22.63], [4.408, 3.848, 23.284], [3.538, 7.167, 21.953], [3.296, 6.293, 24.809], [2.618, 3.799, 22.1], [1.174, 0.598, 21.223], [8.049, 0.752, 19.713], [8.331, 9.019, 23.708], [9.675, 0.553, 23.152], [9.598, 2.502, 15.805], [8.687, 2.149, 25.386], [6.839, 9.44, 19.15], [1.623, 5.388, 22.774], [4.243, 1.039, 23.833], [4.951, 4.22, 16.073], [7.269, 0.135, 15.672], [7.964, 0.677, 24.267], [3.828, 2.183, 21.142], [10.015, 9.054, 22.458], [8.088, 3.804, 24.482], [8.904, 2.4, 20.528], [0.822, 7.893, 21.203], [8.951, 9.753, 20.719], [2.246, 7.42, 23.564], [1.241, 9.352, 23.313], [5.056, 2.52, 19.39], [2.963, 4.755, 18.445], [5.789, 3.593, 12.751], [5.092, 4.125, 18.09], [7.08, 2.332, 18.512], [1.329, 2.485, 16.643], [8.304, 3.697, 10.889], [2.195, 0.87, 15.289], [9.159, 2.279, 12.648], [8.059, 8.823, 14.193], [5.678, 7.565, 17.341], [2.152, 6.06, 10.668], [1.042, 1.118, 18.182], [4.673, 0.57, 16.02], [1.902, 6.672, 15.623], [3.277, 3.36, 15.853], [9.293, 4.704, 15.632], [0.183, 9.432, 17.268], [3.052, 2.696, 18.632]]}, "notes_on_the_results": {"known_limit": "Where our DFT code holds a lanthanide's 4f shell in the core, it uses pslibrary's PAW files with an added f projector. That projector was set by agreement with VASP, so a repeat in VASP isn't wholly independent. "}, "run_times": ["melt and quench of 2 cells with the learned potential PET-MAD, 64 runs (161 atoms): 2,192 to 5,043 s each on 4 vCPUs (AMD EPYC, Intel Xeon).", "r²SCAN relaxation in our DFT code, 128 runs (161 atoms): 113 to 1,314 s each on 16 vCPUs (AMD EPYC, Intel Xeon).", "HSE06 single point in our DFT code, 4 runs (161 atoms): 537 to 1,134 s each on 16 vCPUs (AMD EPYC, Intel Xeon)."]}